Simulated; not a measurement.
{"material": "Fm-3m Cu(100) on Fd-3m LaRu₂(100)", "family": "joints between two conductors", "design": {"substrate": "LaRu2", "film": "Cu", "fit": 1}, "method": "One abrupt interface between two stoichiometric slabs in vacuum, at 0 K, with the film strained to the substrate. Indices are on the axes of each space group's standard setting. Each crystal was relaxed beforehand in r²SCAN+rVV10 in VASP. The learned potential PET-MAD ranked its faces and endings, and with D3 chose the arrangement, and but for magnetic metals and some other magnets set the film's thinning and inner displacements and each slab's far face, which DFT holds as they are. r²SCAN+rVV10 in our DFT code (PAW, 480 eV, dipole correction) relaxed up to 6 Å on each side of the interface, and the same atoms of each slab alone, for up to three pairs of endings. The values are those of the pair with the highest work of separation less the cost of its two cuts, which is the potential's less what the bare slabs gain in DFT.", "check_against_measurements": {"summary": "The works were compared with published values for 30 pairs. The 6 pairs of solid elements, whose values rest on estimated surface energies, were 0.27 J/m² off (root mean square), but the 24 of a metal on a carbide, nitride or boride, mostly measured as liquid drops and then raised by 28% (the median by which the solid metals' calculated surface energies exceed their liquids' measured surface tensions), were 1.3 J/m² too high on average, and their differences hardly beat predicting none (1.15 against 1.26 J/m²). The work functions of 41 faces, nearly all of elements, were 0.31 eV off, and 0.11 eV too low on average. Works between other compounds, and the distance, are unchecked. About a fifth of the library was added after this comparison: most of its magnets, ordered alloys and semimetals, every crystal of over 24 atoms, and those with Pr, Nd or a noble gas.", "properties": {"work of separation": {"bar": "missed, with an error in a change of 1.18 J/m², against a bar of 0.45 and 1.44 for predicting no change", "least_change_taken_as_resolved": "1.45 J/m²"}, "contact potential": {"bar": "missed, with an error in a change of 0.41 eV, against a bar of 0.30 and 0.82 for predicting no change", "least_change_taken_as_resolved": "0.45 eV"}}}, "warnings": ["Nothing tests how far the two crystals would react in time, or whether this interface could be grown. Other faces, endings or oxygen contents can give very different values."], "substrate": {"formula": "LaRu2", "space_group": "Fd-3m", "lattice_lengths_A": [7.657, 7.657, 7.657], "face": "(100)", "cells_in_the_ending": 1, "outer_planes_before_relaxing": "Ru₂, La at 1.0 Å, Ru₂ at 1.9 Å, La at 2.9 Å", "on_the_relaxed_bare_face": "each element's outermost atom lies at a depth of 0.0 Å for La and 0.1 Å for Ru", "bare_work_function_eV": 3.78}, "film": {"formula": "Cu", "space_group": "Fm-3m", "lattice_lengths_A": [3.569, 3.569, 3.569], "face": "(100)", "cells_in_the_ending": 1, "outer_planes_before_relaxing": "Cu, Cu at 1.8 Å", "note": "The lattice lengths are the unstrained crystal's, and the bare levels the strained film's.", "bare_work_function_eV": 4.55}, "fit": "9 cells of Cu(100) on 2 of LaRu₂(100), with [01-1] along [001], in 58.6 Å² and 105 atoms; the film is strained by +1.1% and +1.1% in the plane and −1.6% along its normal", "values": {"work_of_separation_J_per_m2": 2.79, "shortest_distance_across_A": 2.42, "contact_potential_eV": 0.77}, "standard_errors": {}, "definitions": {"work_of_separation_J_per_m2": "The energy to part the interface into two relaxed slabs, with the film still strained.", "shortest_distance_across_A": "The shortest distance between an atom of the substrate and one of the film.", "contact_potential_eV": "The film's work function less the substrate's, on the bare faces that join."}, "search": ["the learned potential PET-MAD, with D3's dispersion, relaxed 30 placings of 3 pairs of endings, and has a work of separation of 3.08 J/m² for this one", "LaRu₂ ends, before relaxing and in one cell of its face, in Ru₂, La at 1.0 Å, Ru₂ at 1.9 Å, La at 2.9 Å"], "other_endings": ["in the same DFT with LaRu₂ ending in La, Ru₂ at 1.0 Å, La at 1.9 Å, Ru₂ at 2.9 Å, which ranks 0.40 J/m² behind: contact potential +2.00 eV and work of separation 2.29 J/m², with a bare work function of 2.56 eV for LaRu₂ and Cu–Ru nearest across (its joined cell's furthest atom, of Cu, moved 0.58 Å)", "in the same DFT with LaRu₂ ending in Ru, La at 1.0 Å, Ru₂ at 1.9 Å, La at 2.9 Å (the cut goes through a plane of Ru₂, and leaves it partly filled, with Ru), which ranks 0.45 J/m² behind: contact potential +1.17 eV and work of separation 2.48 J/m², with a bare work function of 3.39 eV for LaRu₂ and Cu–Ru nearest across (its joined cell's furthest atom, of Ru, moved 2.35 Å; less sure, for a rearranged joined cell, a rearranged bare slab and the start of a reaction or of mixing)"], "bonding": "shortest distance across 2.42 Å (Cu–Ru, the film's atom first); contacts within 1.17 times their covalent radii and 0.7 Å of both atoms' shortest: Cu–Ru 23.9 per nm² at 2.42–2.85 Å, Cu–La 6.8 per nm² at 2.89 Å", "structure": {"cell_A": [[5.415, 5.415, 0.0], [-5.415, 5.415, 0.0], [0.0, 0.0, 38.4]], "symbols": "La Ru Ru La Ru Ru La Ru Ru La Ru Ru La Ru Ru La Ru Ru La Ru Ru La Ru Ru La Ru Ru La Ru Ru La Ru Ru La Ru Ru La Ru Ru La Ru Ru Cu Cu Cu Cu Cu Cu Cu Cu Cu Cu Cu Cu Cu Cu Cu Cu Cu Cu Cu Cu Cu Cu Cu Cu Cu Cu Cu Cu Cu Cu Cu Cu Cu Cu Cu Cu Cu Cu Cu Cu Cu Cu Cu Cu Cu Cu Cu Cu Cu Cu Cu Cu Cu Cu Cu Cu Cu Cu Cu Cu Cu Cu Cu", "substrate_atoms": 42, "positions_from_the_learned_potential_A": [[-2.72, 5.4, 6.94], [-0.01, 3.93, 7.97], [0.0, 1.44, 7.97], [-2.71, 8.11, 8.87], [-1.39, 5.4, 9.65], [-4.01, 5.41, 9.66], [-0.0, 2.7, 10.77], [-2.71, 6.72, 11.7], [2.71, 4.08, 11.7], [0.0, 0.0, 12.59], [1.35, 2.71, 13.55], [-1.35, 8.12, 13.55], [-2.7, 5.42, 14.6], [0.0, 4.01, 15.49], [-0.02, 1.37, 15.49], [2.7, 2.73, 16.36], [4.1, 5.42, 17.58], [-4.35, 5.41, 17.48], [-0.01, 2.7, 18.65], [-2.71, 6.74, 18.84], [2.69, 3.9, 19.17], [2.69, 5.4, 6.94], [-0.01, 9.35, 7.97], [0.0, 6.85, 7.97], [2.71, 8.11, 8.87], [4.02, 5.4, 9.65], [1.4, 5.41, 9.66], [-0.0, 8.11, 10.77], [2.7, 6.72, 11.7], [-2.71, 4.08, 11.7], [0.0, 5.41, 12.59], [1.35, 8.12, 13.55], [-1.35, 2.71, 13.55], [2.7, 5.42, 14.6], [-0.01, 9.43, 15.48], [-0.01, 6.78, 15.49], [2.69, 8.1, 16.36], [-1.08, 5.41, 17.48], [1.31, 5.4, 17.6], [-0.01, 8.12, 18.64], [2.72, 6.91, 19.17], [-2.72, 4.07, 18.85], [-0.91, 9.02, 31.46], [0.9, 9.02, 29.77], [-0.9, 9.02, 28.02], [0.9, 9.02, 26.29], [-0.88, 9.01, 24.58], [0.91, 9.04, 22.8], [-0.91, 9.13, 21.18], [-4.52, 5.41, 31.46], [-2.71, 5.41, 29.77], [-4.51, 5.41, 28.02], [-2.71, 5.41, 26.29], [-4.48, 5.41, 24.57], [-2.71, 5.41, 22.75], [-4.31, 5.41, 20.75], [-2.71, 7.21, 31.46], [-0.91, 7.21, 29.77], [-2.71, 7.22, 28.02], [-0.9, 7.22, 26.29], [-2.71, 7.2, 24.55], [-0.91, 7.2, 22.8], [-2.71, 7.4, 21.16], [0.9, 7.21, 31.46], [2.7, 7.21, 29.77], [0.9, 7.22, 28.02], [2.71, 7.22, 26.29], [0.88, 7.23, 24.58], [2.7, 7.18, 22.93], [0.91, 7.11, 21.17], [-2.71, 3.6, 31.46], [-0.91, 3.61, 29.77], [-2.71, 3.61, 28.02], [-0.9, 3.61, 26.29], [-2.71, 3.62, 24.55], [-0.91, 3.63, 22.8], [-2.71, 3.43, 21.17], [-0.91, 5.41, 31.46], [0.9, 5.41, 29.77], [-0.9, 5.41, 28.02], [0.9, 5.41, 26.29], [-0.93, 5.41, 24.57], [0.83, 5.41, 22.88], [-1.11, 5.41, 20.74], [2.7, 5.41, 31.46], [4.51, 5.41, 29.77], [2.71, 5.41, 28.02], [4.51, 5.41, 26.29], [2.7, 5.41, 24.6], [4.58, 5.41, 22.88], [2.7, 5.42, 21.2], [-0.91, 1.8, 31.46], [0.9, 1.8, 29.77], [-0.9, 1.8, 28.02], [0.9, 1.8, 26.29], [-0.89, 1.81, 24.58], [0.91, 1.78, 22.8], [-0.91, 1.7, 21.19], [0.9, 3.6, 31.46], [2.7, 3.61, 29.77], [0.9, 3.61, 28.02], [2.71, 3.61, 26.29], [0.88, 3.6, 24.58], [2.7, 3.64, 22.93], [0.9, 3.72, 21.18]], "relaxed_positions_A": [[-2.72, 5.4, 6.94], [-0.01, 3.93, 7.97], [0.0, 1.44, 7.97], [-2.71, 8.11, 8.87], [-1.39, 5.4, 9.65], [-4.01, 5.41, 9.66], [-0.0, 2.7, 10.77], [-2.71, 6.72, 11.7], [2.71, 4.08, 11.7], [0.0, 0.0, 12.59], [1.35, 2.71, 13.55], [-1.35, 8.12, 13.55], [-2.71, 5.41, 14.56], [-0.04, 3.94, 15.56], [0.04, 1.45, 15.57], [2.71, 2.77, 16.36], [4.1, 5.41, 17.66], [-4.35, 5.4, 17.44], [-0.0, 2.7, 18.69], [-2.71, 6.73, 18.9], [2.7, 3.9, 19.24], [2.69, 5.4, 6.94], [-0.01, 9.35, 7.97], [0.0, 6.85, 7.97], [2.71, 8.11, 8.87], [4.02, 5.4, 9.65], [1.4, 5.41, 9.66], [-0.0, 8.11, 10.77], [2.7, 6.72, 11.7], [-2.71, 4.08, 11.7], [0.0, 5.41, 12.59], [1.35, 8.12, 13.55], [-1.35, 2.71, 13.55], [2.71, 5.41, 14.61], [0.04, 9.36, 15.56], [-0.04, 6.87, 15.56], [2.7, 8.05, 16.36], [-1.06, 5.4, 17.44], [1.31, 5.41, 17.66], [-0.0, 8.11, 18.69], [2.7, 6.91, 19.24], [-2.71, 4.08, 18.9], [-0.91, 9.02, 31.58], [0.9, 9.02, 29.89], [-0.91, 9.02, 28.14], [0.9, 9.02, 26.42], [-0.89, 9.01, 24.66], [0.91, 9.04, 22.88], [-0.91, 9.11, 21.24], [-4.52, 5.41, 31.58], [-2.71, 5.41, 29.89], [-4.52, 5.41, 28.14], [-2.71, 5.41, 26.42], [-4.49, 5.41, 24.66], [-2.71, 5.41, 22.83], [-4.33, 5.41, 20.84], [-2.71, 7.21, 31.58], [-0.91, 7.21, 29.89], [-2.71, 7.21, 28.14], [-0.91, 7.21, 26.42], [-2.71, 7.2, 24.64], [-0.91, 7.19, 22.88], [-2.71, 7.37, 21.23], [0.9, 7.21, 31.58], [2.7, 7.21, 29.89], [0.9, 7.21, 28.14], [2.7, 7.21, 26.42], [0.88, 7.23, 24.66], [2.7, 7.18, 23.0], [0.9, 7.12, 21.24], [-2.71, 3.6, 31.58], [-0.91, 3.6, 29.89], [-2.71, 3.6, 28.14], [-0.91, 3.6, 26.42], [-2.71, 3.62, 24.64], [-0.91, 3.63, 22.88], [-2.71, 3.44, 21.23], [-0.91, 5.41, 31.58], [0.9, 5.41, 29.89], [-0.91, 5.41, 28.14], [0.9, 5.41, 26.42], [-0.93, 5.41, 24.66], [0.84, 5.41, 22.95], [-1.09, 5.41, 20.84], [2.7, 5.41, 31.58], [4.51, 5.41, 29.89], [2.7, 5.41, 28.14], [4.51, 5.41, 26.42], [2.7, 5.41, 24.68], [4.57, 5.41, 22.95], [2.7, 5.41, 21.27], [-0.91, 1.8, 31.58], [0.9, 1.8, 29.89], [-0.91, 1.8, 28.14], [0.9, 1.8, 26.42], [-0.89, 1.81, 24.66], [0.91, 1.78, 22.88], [-0.91, 1.7, 21.24], [0.9, 3.6, 31.58], [2.7, 3.6, 29.89], [0.9, 3.6, 28.14], [2.7, 3.6, 26.42], [0.88, 3.59, 24.66], [2.7, 3.64, 23.0], [0.9, 3.7, 21.24]], "largest_force_eV_per_A": 0.026}, "run_times": ["structure search with the learned potential PET-MAD and D3 (105 atoms): 161 s on 16 vCPUs (AMD EPYC).", "r²SCAN+rVV10 relaxation of a slab in our DFT code, 9 runs (42 to 105 atoms): 66 to 731 s each on 16 vCPUs (AMD EPYC).", "r²SCAN+rVV10 single point of a slab in our DFT code, 7 runs (42 to 105 atoms): 53 to 295 s each on 16 vCPUs (AMD EPYC)."]}